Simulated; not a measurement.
{"formula": "La4As2TeS", "space_group": "Imma", "property": "orbital make-up of the electronic states", "method": {"name": "r²SCAN+rVV10, with Löwdin's projections of the states", "program": "our DFT code", "known_error": "In our tests on 61 crystals, our DFT code and VASP agreed within 0.05 eV on a centre and 1 point on a share nine times in ten, but another choice of orbitals often changes a share by 10 to 60% of itself, and typically moves a centre by 0.1 eV, or by 0.3 for an early metal's d and 0.7 for a metal's p."}, "notes": ["Our DFT code projects the states on free atoms' orbitals, made orthogonal by Löwdin's method, and our own script averages over energy, so counts and shares are approximate.", "A shell's centre is the mean energy of the middle 80% of its filled states, over all its element's atoms, and its marks are the means around their 10% and 90% points. Its count includes its share of the bonds, so a formally empty shell has one too.", "Energies are from the Fermi level, and states are counted down to −12 eV, or −17 for La 5d, As 4s, As 4p, Te 5s, Te 5p and S 3p. A shell may have gaps between its marks, so its centre is a mean and needn't be a level. Weight in a distant band can pull a mark far out, and the centre too.", "Densities of states are of both spins, and are converged to about 5%, except beside narrow peaks and in dips. Those at the Fermi level are averaged over about 0.1 eV, so beside a steep edge they take in its tail.", "The rest of the states lies in shells that aren't named, such as most elements' outer s, or in no orbital, as between the atoms. Most metals' empty p shells aren't projected on, so their neighbours' counts and shares take in part of that weight.", "The d shell of La is wide enough to take in part of the neighbours' states, so its weight in the filled states and at the Fermi level can be too high.", "The f shell of La is empty in the free atom, so its count is mixed in from other states, and its weight in the filled states and at the Fermi level depends much on the projection.", "These states are calculated without spin–orbit coupling, which would split Te 5p."], "values": {"filled_shells": {"La 5d": {"electrons_per_atom": 2.0, "centre_eV": null, "lower_mark_eV": null, "upper_mark_eV": -0.4}, "La 4f": {"electrons_per_atom": 0.2, "centre_eV": -2.28, "lower_mark_eV": -4.7, "upper_mark_eV": -0.2}, "As 4s": {"electrons_per_atom": 1.5, "centre_eV": -10.54, "lower_mark_eV": -10.7, "upper_mark_eV": -10.4}, "As 4p": {"electrons_per_atom": 3.7, "centre_eV": -2.56, "lower_mark_eV": -3.5, "upper_mark_eV": -2.1}, "Te 5s": {"electrons_per_atom": 1.5, "centre_eV": -12.09, "lower_mark_eV": -12.2, "upper_mark_eV": -11.7}, "Te 5p": {"electrons_per_atom": 4.3, "centre_eV": -3.85, "lower_mark_eV": -4.6, "upper_mark_eV": -2.5}, "S 3p": {"electrons_per_atom": 4.7, "centre_eV": -4.24, "lower_mark_eV": -4.7, "upper_mark_eV": -3.3}}, "states_at_the_fermi_level_per_eV_per_atom": 0.38, "mean_states_per_eV_per_atom_in_ranges_from_the_fermi_level": {"−1.5 to 0 eV": 0.17, "−0.3 to 0 eV": 0.37, "0 to 0.3 eV": 0.4, "0 to 1.5 eV": 0.82}, "shares_at_the_fermi_level_percent": {"La 5d": 75, "La 4f": 13, "As 4p": 4, "Te 5p": 2, "S 3p": 2, "the rest": 4}, "states_at_the_fermi_level_per_eV_per_atom_of_its_element": {"La 5d": 0.58, "La 4f": 0.098, "As 4s": 0.002, "As 4p": 0.066, "Te 5s": 0.002, "Te 5p": 0.068, "S 3p": 0.051}}, "structure": {"cell": {"a": 8.701, "b": 8.779, "c": 12.355}, "sites": [["La", "8h", 0, 0.0161, 0.2503], ["La", "8i", 0.2498, 0.25, 0.0079], ["As", "4a", 0, 0, 0], ["As", "4c", 0.25, 0.25, 0.25], ["Te", "4d", 0.25, 0.25, 0.75], ["S", "4b", 0, 0, 0.5]], "relaxed_in": "r²SCAN+rVV10", "starting_structure": "a calculated one from the Alexandria database"}, "ground_state": {"method": "r²SCAN+rVV10", "program": "our DFT code", "energy_above_hull_meV_per_atom": 33, "magnetic_order": "none"}, "notes_on_the_results": {"notes": ["Part of La 5d lies far down, among the s bands, which pull its lower mark down to −8.6 eV, and can pull its centre too, which comes out at −3.09 eV, so neither is given as a value.", "Within 1.5 eV of the Fermi level the density of states, per eV and atom and averaged over about 0.1 eV, is highest (2.26) at the upper end of that range. Unaveraged, it is under 0.002, as in a gap or a very light band, from about −1.76 to −1.26 eV."]}, "run_times": {"this_property": ["Our DFT code, r²SCAN+rVV10 single point with density of states (16 atoms, 5×5×5 k-mesh, 9×9×9 k-mesh for the density of states): 1.7 min on 16 vCPUs (Intel Xeon)."]}}